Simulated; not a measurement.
{"material": "amorphous Al₅₄Hf₃₂Mg₁₄ oxide", "family": "amorphous high-κ oxides", "design": {"base": "Al", "second": "Hf", "second_percent": 32, "third": "Mg", "third_percent": 14, "fourth": null, "fourth_percent": 0, "nitrogen": 0}, "nominal_atomic_percent": {"Al": 20.85, "Hf": 12.36, "Mg": 5.41, "O": 61.39}, "method": "One cell of this glass, which learned potentials quenched from the melt and DFT then relaxed. One cell's values scatter about the glass's. Springs kept the hot anions from pairing. So fast a quench leaves more disorder than a real glass has, and the composition may really crystallise or unmix. VASP then calculated the cells in r²SCAN+rVV10 at one k-point, without spin. A cell counts as relaxed if no force is over 0.15 eV/Å. A learned potential proposes how the ions follow a strain or a field, and directions in which it slides are pinned. That can leave one cell's modulus a fifth too high. The moduli are Voigt's averages, an upper bound. Neighbours are counted within 1.32 times the cation's usual distance to its three nearest anions, and their means are over the cations. The mean bond length averages each kind of bond's median. The formation energy is from the elements' crystals and molecules, whose runs had their own cutoff and k-meshes, with no correction. The electrons' responses are plain r²SCAN's. The spectrum is of independent electrons on a finer mesh, with the empty bands raised by HSE06's shift. Tauc's line is fitted where α is 30,000 to 200,000 per cm, and no gap is given where it ends well below the cells' lowest transitions. The index is at 633 nm, from ε∞ in a finite field, with that spectrum's dispersion.", "check_against_measurements": {"summary": "Against measurements on dense films and bulk glasses of oxides and oxynitrides, this method's mean error, and its root-mean-square error in a change, were: density 1% low and 5% (45 cases); Young's modulus 18% low and 21% (29 cases); index 1% high and 3% (34 cases); dielectric constant κ 3% low and 37% (76 cases); Tauc gap 13% low and 23% (31 cases, and 1 with no value). Over amorphous materials of all sorts, they were 1% high and 2% for 50 bond lengths, and 1% high and 13% for 53 coordination numbers. No formation energy or thermal conductivity was compared.", "properties": {"density": {"bar": "met", "least_change_taken_as_resolved": "12%"}, "Young's modulus": {"bar": "missed, with an error in a change of 21% (23% among films), against a bar of 11% and 64% for predicting no change", "least_change_taken_as_resolved": "26%"}, "refractive index": {"bar": "missed, with an error in a change of 4.1% among films, against a bar of 3.5% and 19% for predicting no change", "least_change_taken_as_resolved": "7%"}, "dielectric constant κ": {"bar": "missed, with an error in a change of 37% (45% among films), against a bar of 15% and 90% for predicting no change", "least_change_taken_as_resolved": "57%"}, "Tauc gap": {"bar": "missed, with an error in a change of 23%, against a bar of 9% and 39% for predicting no change", "least_change_taken_as_resolved": "26%"}, "mean bond length": {"bar": "missed, with an error in a change of 2.7% among films, against a bar of 2% and 22% for predicting no change", "least_change_taken_as_resolved": "4%"}, "mean coordination number": {"bar": "missed, with an error in a change of 13% (15% among films), against a bar of 10% and 69% for predicting no change", "least_change_taken_as_resolved": "17%"}}}, "atoms_in_the_cell": {"Al": 20, "Hf": 12, "Mg": 5, "O": 59}, "density_g_per_cm3": 5.327, "youngs_modulus_gpa": 112.541, "mean_coordination": 4.865, "mean_bond_length_angstrom": 1.933, "formation_energy_ev_per_atom": -3.344, "bulk_modulus_gpa": 107.132, "shear_modulus_gpa": 42.471, "failures": [], "structure_from_the_learned_potential": {"cubic_cell_side_angstrom": 10.55, "positions_angstrom": {"Al": [[5.5, 2.416, 9.086], [1.162, 8.175, 3.885], [7.047, 7.432, 4.495], [0.864, 0.339, 0.504], [5.27, 2.076, 3.905], [2.57, 3.812, 8.138], [9.996, 7.404, 8.947], [3.07, 6.398, 6.1], [3.55, 1.168, 10.33], [9.108, 10.358, 8.324], [2.989, 0.162, 2.537], [6.655, 3.714, 1.25], [0.791, 4.925, 0.065], [4.876, 6.781, 8.344], [3.489, 10.093, 5.07], [4.47, 5.175, 4.084], [8.363, 2.694, 7.779], [7.279, 8.115, 7.779], [5.407, 6.807, 1.763], [9.166, 9.8, 3.873]], "Hf": [[0.029, 2.31, 2.572], [3.738, 4.754, 0.324], [7.924, 5.342, 9.829], [2.418, 7.907, 10.404], [8.192, 2.537, 4.684], [8.398, 8.719, 0.755], [0.89, 8.642, 6.765], [5.658, 4.181, 6.673], [5.292, 9.394, 0.061], [9.406, 5.599, 2.574], [1.422, 3.903, 5.527], [8.772, 5.715, 6.263]], "Mg": [[1.522, 0.896, 7.761], [4.177, 9.406, 7.649], [6.734, 10.239, 5.74], [8.159, 1.44, 0.089], [1.95, 5.474, 2.675]], "O": [[10.509, 9.09, 4.812], [6.494, 8.07, 1.142], [0.538, 6.779, 2.999], [7.155, 10.307, 0.201], [2.545, 9.368, 3.634], [4.104, 0.165, 1.167], [6.134, 5.5, 8.255], [5.777, 8.308, 8.705], [1.352, 9.228, 0.817], [1.715, 2.669, 7.116], [10.339, 4.913, 5.487], [10.109, 5.771, 9.745], [2.282, 5.143, 7.062], [1.678, 1.122, 1.921], [2.661, 5.259, 4.515], [6.239, 2.771, 2.611], [8.308, 4.344, 1.063], [9.533, 9.155, 9.626], [8.45, 6.369, 4.185], [9.409, 9.297, 2.246], [3.934, 5.134, 2.322], [8.881, 1.44, 8.865], [4.23, 2.808, 0.08], [8.619, 4.452, 8.096], [9.167, 3.657, 3.34], [6.566, 1.402, 4.883], [7.583, 9.122, 4.347], [0.023, 10.304, 7.422], [4.789, 3.526, 4.782], [8.704, 6.74, 1.102], [3.698, 7.52, 7.291], [2.475, 10.118, 6.56], [4.886, 0.748, 9.197], [9.31, 1.046, 3.734], [8.132, 7.203, 9.058], [3.82, 6.196, 9.57], [7.177, 7.188, 6.278], [4.284, 3.416, 8.093], [6.593, 2.572, 7.64], [3.555, 9.219, 9.506], [9.954, 1.302, 0.864], [0.461, 4.26, 1.691], [4.952, 9.64, 5.852], [5.725, 6.602, 3.517], [4.095, 7.859, 1.144], [1.902, 0.975, 9.723], [1.172, 7.872, 8.717], [1.916, 7.552, 5.381], [1.993, 3.987, 9.77], [3.941, 0.886, 3.885], [7.767, 9.739, 7.382], [7.389, 4.283, 5.624], [5.879, 5.294, 0.71], [4.741, 5.783, 5.79], [9.835, 7.308, 7.131], [6.831, 2.913, 10.219], [1.323, 2.707, 4.009], [9.166, 2.268, 6.303], [2.01, 6.019, 0.747]]}}, "structure_relaxed_by_dft": {"cubic_cell_side_angstrom": 10.531, "positions_angstrom": {"Al": [[5.484, 2.41, 9.06], [1.149, 8.167, 3.862], [7.029, 7.428, 4.491], [0.859, 0.335, 0.503], [5.265, 2.069, 3.901], [2.561, 3.804, 8.119], [9.973, 7.384, 8.932], [3.054, 6.393, 6.087], [3.54, 1.145, 10.303], [9.092, 10.339, 8.312], [2.985, 0.167, 2.529], [6.643, 3.706, 1.247], [0.786, 4.911, 0.059], [4.856, 6.773, 8.309], [3.481, 10.071, 5.061], [4.467, 5.173, 4.088], [8.355, 2.689, 7.758], [7.261, 8.1, 7.768], [5.385, 6.786, 1.77], [9.153, 9.785, 3.871]], "Hf": [[0.027, 2.312, 2.559], [3.732, 4.742, 0.319], [7.9, 5.328, 9.809], [2.408, 7.887, 10.391], [8.186, 2.536, 4.675], [8.378, 8.702, 0.757], [0.906, 8.614, 6.757], [5.656, 4.174, 6.661], [5.285, 9.359, 0.067], [9.386, 5.585, 2.566], [1.423, 3.896, 5.517], [8.76, 5.712, 6.245]], "Mg": [[1.505, 0.892, 7.738], [4.167, 9.408, 7.645], [6.718, 10.224, 5.739], [8.134, 1.447, 0.095], [1.94, 5.442, 2.673]], "O": [[10.482, 9.066, 4.812], [6.481, 8.054, 1.169], [0.536, 6.756, 2.993], [7.143, 10.286, 0.196], [2.529, 9.363, 3.625], [4.107, 0.162, 1.169], [6.124, 5.497, 8.239], [5.76, 8.293, 8.692], [1.352, 9.211, 0.84], [1.72, 2.657, 7.097], [10.326, 4.918, 5.452], [10.085, 5.756, 9.725], [2.268, 5.139, 7.053], [1.686, 1.139, 1.901], [2.662, 5.252, 4.511], [6.241, 2.76, 2.609], [8.304, 4.317, 1.056], [9.518, 9.133, 9.609], [8.421, 6.358, 4.17], [9.401, 9.274, 2.247], [3.938, 5.135, 2.319], [8.866, 1.439, 8.856], [4.226, 2.791, 0.069], [8.603, 4.443, 8.071], [9.15, 3.653, 3.331], [6.561, 1.398, 4.875], [7.567, 9.115, 4.341], [0.019, 10.268, 7.401], [4.787, 3.522, 4.781], [8.678, 6.718, 1.087], [3.653, 7.525, 7.288], [2.476, 10.108, 6.553], [4.874, 0.738, 9.161], [9.312, 1.045, 3.733], [8.11, 7.193, 9.045], [3.826, 6.187, 9.554], [7.159, 7.175, 6.267], [4.278, 3.418, 8.073], [6.584, 2.556, 7.616], [3.543, 9.207, 9.498], [9.93, 1.293, 0.864], [0.459, 4.249, 1.683], [4.945, 9.607, 5.842], [5.706, 6.588, 3.527], [4.082, 7.84, 1.146], [1.89, 0.958, 9.697], [1.167, 7.845, 8.715], [1.917, 7.543, 5.35], [1.996, 3.976, 9.753], [3.933, 0.886, 3.883], [7.747, 9.724, 7.374], [7.388, 4.27, 5.617], [5.88, 5.29, 0.712], [4.729, 5.782, 5.804], [9.815, 7.295, 7.12], [6.814, 2.933, 10.179], [1.342, 2.732, 3.973], [9.177, 2.268, 6.291], [2.009, 5.999, 0.747]]}}, "run_times": ["melt and quench on the learned potential PET-MAD-S 1.6 (with VASP's single points, to correct its pressure), 6 runs (96 to 101 atoms): 4,466 to 6,613 s each on 4 vCPUs (AMD EPYC, Intel Xeon).", "r²SCAN+rVV10 relaxation in VASP, 6 runs (96 to 101 atoms): 215 to 452 s each on 16 vCPUs (AMD EPYC, Intel Xeon).", "r²SCAN response to a field in VASP, 4 runs (96 to 101 atoms): 605 to 1,714 s each on 16 vCPUs (AMD EPYC, Intel Xeon).", "r²SCAN+rVV10 force constants in VASP, 4 runs (96 to 101 atoms): 417 to 769 s each on 16 vCPUs (AMD EPYC).", "r²SCAN+rVV10 elastic constants in VASP, 6 runs (96 to 101 atoms): 660 to 1,161 s each on 16 vCPUs (AMD EPYC).", "HSE06 levels in VASP, 4 runs (96 to 101 atoms): 131 to 203 s each on 16 vCPUs (AMD EPYC).", "r²SCAN optical spectrum in VASP, 4 runs (96 to 101 atoms): 441 to 584 s each on 16 vCPUs (AMD EPYC, Intel Xeon)."]}